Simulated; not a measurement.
{"formula": "MgHgSe2", "space_group": "Pmn2_1", "property": "relaxed structure and formation energy", "method": {"name": "r²SCAN+rVV10", "program": "dft", "known_error": "On compounds with a large volume per atom in our tests, it missed measured formation enthalpies by 0.06 eV per atom and volumes by 1.7% on average. Its competing phases and elements may have used any of our builds. Put on one zero, their energies agreed within 0.13 meV per atom in nine of ten, but about one magnetic run in fifty ended in another state."}, "notes": ["A learned potential took the relaxation's first steps, and DFT finished it. No distortion of lower symmetry was looked for, except any that an order of spins or orbitals brings, so the crystal may be unstable against one.", "The values with spin–orbit coupling rest on a further run, with no atom moved. All the others leave it out.", "The hull is built from a list of measured and predicted phases of these elements, in the same method. Most of those were relaxed by a learned potential and then loosely by DFT, which in a few left the potential's cell as it was.", "A label such as Se1 counts that element's sites, in the structure's order.", "The formation energy is relative to hcp Mg, solid Hg and trigonal Se.", "Without spin–orbit coupling, a narrow gap in r²SCAN+rVV10 of a compound of Sb, Te, Hg or Tl can be too wide as well as too narrow."], "values": {"formation_energy_eV_per_atom": -0.828, "energy_above_hull_meV_per_atom": 35, "cohesive_energy_eV_per_atom": 2.82, "band_gap_eV": 0.84, "gap_is_direct": true, "least_direct_gap_eV": 0.84, "density_g_per_cm3": 5.79, "volume_Å3_per_atom": 27.46, "magnetic_order": "none", "formation_energy_with_spin_orbit_eV_per_atom": -0.834, "band_gap_with_spin_orbit_eV": 0.8, "least_direct_gap_with_spin_orbit_eV": 0.8, "dimensions_of_bonding": 3, "is_polar": true, "nearest_neighbours_Å": {"Mg–Se": 2.56, "Hg–Se": 2.65}, "neighbours": {"Mg": "4 Se (1 at 2.56 and 3 at 2.57 Å) [MgSe₄ tetrahedron, angles 106 to 113°]", "Hg": "4 Se (2 at 2.65 and 2 at 2.67 Å) [HgSe₄ tetrahedron]", "Se1": "3 Mg at 2.57 Å and 1 Hg at 2.67 Å", "Se2": "1 Mg at 2.56 Å and 3 Hg (2 at 2.65 and 1 at 2.67 Å)"}, "lowest_mixture_of_other_formulas": [{"formula": "HgSe", "space_group": "P3_221", "share_of_atoms": 0.5, "formation_energy_eV_per_atom": -0.254, "structure_is_from": "the Materials Project"}, {"formula": "MgSe", "space_group": "Fm-3m", "share_of_atoms": 0.5, "formation_energy_eV_per_atom": -1.473, "structure_is_from": "the Materials Project"}], "energy_above_that_mixture_meV_per_atom": 35}, "structure": {"cell": {"a": 4.292, "b": 7.333, "c": 6.979}, "sites": [["Mg", "2a", 0, 0.0803, 0], ["Hg", "2a", 0, 0.4085, 0.4966], ["Se", "2a", 0, 0.0663, 0.3677], ["Se", "2a", 0, 0.4105, 0.8789]], "relaxed_in": "r²SCAN+rVV10", "before_relaxation": {"source": "a calculated one from the Alexandria database", "space_group": "Pmn2_1", "cell": {"a": 4.353, "b": 7.452, "c": 7.087}, "sites": [["Mg", "2a", 0, 0.0799, 0], ["Hg", "2a", 0, 0.4089, 0.4942], ["Se", "2a", 0, 0.0658, 0.3673], ["Se", "2a", 0, 0.4087, 0.8771]]}}, "notes_on_the_results": {"notes": ["Through its 4 Se, Mg shares corners with 6 Mg (Mg–Se–Mg 112 to 113°) and 6 Hg. Through its 4 Se, Hg shares corners with 6 Mg and 6 Hg (Hg–Se–Hg 108°).", "The HgSe in the mixture lies 24 meV per atom below its usual form, which is in space group F-43m (COD 9000047).", "No moments survive from a start with parallel spins.", "The band gap is direct, at Γ."]}, "run_times": {"relaxation_and_ground_state": ["The learned potential PET-MAD, first guess at the structure, which DFT may not use (8 atoms): 12 s on 4 vCPUs (AMD EPYC).", "r²SCAN+rVV10 single point, 4 runs (8 atoms): from 12 s (54 k-points) to 23 s (168 k-points) on 4 vCPUs (AMD EPYC), summing to 79 s.", "r²SCAN+rVV10 relaxation (8 atoms, 90 k-points, 6 steps): 13 s on 16 vCPUs (AMD EPYC).", "r²SCAN+rVV10 single point with band energies (8 atoms, 108 k-points, bands at 135 k-points): 15 s on 16 vCPUs (AMD EPYC).", "r²SCAN+rVV10 single point with band energies (8 atoms, 108 k-points, bands at 4 k-points): 17 s on 4 vCPUs (AMD EPYC).", "r²SCAN+rVV10+SOC single point with band energies (8 atoms, 54 k-points, bands at 14 k-points): 14 s on 16 vCPUs (AMD EPYC).", "Together these used 18 vCPU-minutes."]}}